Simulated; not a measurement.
{"formula": "LaMnCuC", "space_group": "P4/nmm", "property": "optical response and colour of a metal", "method": {"name": "r²SCAN", "program": "dft", "known_error": "In our tests on 21 metals, its reflectance near 633 nm missed the measured one by 4 percentage points in the median, but by 19 to 28 in copper, TiN and AuAl₂, and in an earlier test by 38 in VN."}, "notes": ["The spectrum is that of independent particles, without local fields or spin–orbit coupling. The free electrons' damping isn't calculated, but taken as 0.1 eV. The transitions between bands are smeared by 0.1 eV, and their lifetimes, which would smooth peaks and dips, are left out.", "A reflectance is a flat surface's at normal incidence, and the colour is that of its mirror reflection in daylight. They and ε are means over polarisations. The film is free-standing and has that mean ε, and the sunlight is AM1.5G. The sphere is far smaller than the wavelength, and a value for a range is a mean over photon energy.", "r²SCAN puts the filled d bands of Cu too high, so any transitions from them begin too low, in a true metal by some tenths of an eV. These are the figures of the magnetic order that is given, and can change much with that order. The plasma energy and colour can be far off if the moments are false. r²SCAN misplaces the f levels of La, so the transitions from or to them are unreliable.", "The lowest plasmon is taken as the first energy at which ε₁ rises through zero with an ε₂ under 2, or under 5 if that zero is sharp. The strongest peak of energy loss can lie far higher. Over 8 eV ε₁ often grazes zero, so the plasmon can be many eV wide, and another zero could have counted. Its energy hasn't been tested against measurement.", "The remaining notes are on the crystal's structure and ground state.", "r²SCAN can give a metal moments that are too large, or that the real one lacks, and can choose the wrong order."], "values": {"unscreened_plasma_energy_of_free_electrons_eV": 1.66, "least_unscreened_plasma_energy_over_polarisations_eV": 1.04, "polarisation_of_plasmon_and_onset": "across c", "lowest_plasmon_eV": 11.35, "interband_onset_eV": null, "reflectance_percent": {"450 nm": 46, "550 nm": 51, "633 nm": 50, "650 nm": 52}, "permittivity_at_633_nm": {"ε1": 1.8, "ε2": 17}, "interband_ε2": {"0.5 eV": 42, "0.75 eV": 39, "1 eV": 34, "1.25 eV": 32, "1.5 eV": 26, "2 eV": 17, "3 eV": 12, "5 eV": 8.6}, "colour_CIELAB": {"L*": 76, "a*": -1, "b*": 4, "C*": 4}, "sunlight_absorbed_by_an_opaque_piece_percent": 47, "daylight_through_a_10_nm_film_percent": 27, "width_of_hyperbolic_range_eV": 0.0, "absorption_of_a_small_sphere_in_water_um2_per_um3": {"400 to 700 nm": 16, "700 to 1350 nm": 4.4}, "mean_interband_ε2_from_800_to_2500_nm": 35}, "structure": {"origin_choice": 2, "cell": {"a": 3.45, "c": 10.577}, "sites": [["La", "2c", 0.25, 0.25, 0.2491], ["Mn", "2a", 0.75, 0.25, 0], ["Cu", "2b", 0.75, 0.25, 0.5], ["C", "2c", 0.25, 0.25, 0.8864]], "relaxed_in": "r²SCAN", "starting_structure": "a calculated one from the Alexandria database"}, "ground_state": {"method": "r²SCAN", "program": "dft", "energy_above_hull_meV_per_atom": 148, "magnetic_order": "antiferromagnetic"}, "notes_on_the_results": {"notes": ["The free electrons' plasma energy is 1.66 eV (1.9 across c and 1.0 along c). The plasmon is given for light polarised across c, where the crystal conducts best. That polarisation's ε₁ first rises through zero at 0.36 eV, but with an ε₂ of 63 that is too damped to count as a plasmon. The lowest zero that is sharp, or has little loss, is the plasmon at 11.35 eV.", "For light polarised across c, the ε₂ of the transitions between bands is already over 1 at 0.3 eV, the lowest energy that is looked at, so no onset is given. A clear window, in which it stays under 1 just above the plasmon, is looked for only where the plasmon lies under 5 eV.", "At 633 nm, by axis, ε is −1.3 + 17i across c and 7.9 + 17i along c. Depending on the polarisation, it reflects 53% across c and 46% along c, a contrast of 7 points.", "The absorption of a small sphere of it in water has no strong, clear peak between 0.5 and 5 eV, but rises to 58 μm² per μm³ by 5 eV. The sphere's plasmon needs ε₁ near −3.5 and a small ε₂.", "From 3.26 eV to 4.84 eV, ε₁ is negative for one polarisation and positive for another, and that is the widest of several such stretches. But to count as hyperbolic it has to be larger in size than ε₂ in both, and no such range is 0.05 eV wide. Within that stretch it comes nearest at 3.52 eV, where ε is −1.6 + 11i across c and 5.0 + 11i along c."]}, "run_times": {"this_property": ["r²SCAN single point with independent-particle optics (8 atoms, 726 k-points, 363-point k-mesh for the optics, 123 bands, k·p interpolation between the k-points, spin-polarised): 6.0 min on 4 vCPUs (Intel Xeon)."]}}